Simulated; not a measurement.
{"formula": "BaLa2Co3O9", "space_group": "P-1", "property": "magnetic ordering temperature, exchange couplings and magnons", "method": {"name": "r²SCAN linear response, with a classical Monte Carlo", "program": "The DFT code and UppASD 6.0.2", "known_error": "On insulators it came within a fifth of the measured ordering temperature for 10 of 16 in our first test, but within a quarter for only 3 of 11 in a second, where it gave 0.5 to 5 times the measured one."}, "notes": ["These values belong to the calculated collinear order, which may well not be the real one, and another order would have others.", "The spins are turned slightly, with all the electrons free to relax, and the energy is mapped on E = −Σ J e·e over pairs of unit vectors, so a positive J favours parallel spins.", "The response is on a k-mesh of 96 points, with 312 empty bands and a smearing of 0.05 eV.", "The response leaves out the U with which the crystal was relaxed.", "The model leaves out anisotropy, which can hold a collinear order against a small gain.", "The Curie–Weiss temperature is much rougher than an ordering temperature, and can have the wrong sign where couplings compete.", "A coupling's neighbours are the number of such pairs that an atom of its first site has, on average.", "An element's sites are numbered as they come in the structure.", "The remaining notes are on the crystal's structure and ground state.", "In our tests on oxides, the gap in r²SCAN with a U missed measured ones by 0.5 eV on average, and was about as often too wide as too narrow.", "r²SCAN+U can choose the wrong magnetic order, or give one to a crystal that really has none."], "caution": "Some of these results are doubtful; see the notes after them.", "values": {"curie_temperature_K": null, "mean_field_temperature_K": null, "curie_weiss_temperature_K": -367, "model_keeps_the_order": false, "magnon_bandwidth_meV": null, "mean_spins_with_what_they_induce_μB": {"Co2": 2.74, "Co1": 1.29, "Co4": 3.54, "Co3": 3.51}, "chief_couplings": [{"pair": "Co4–Co3", "distance_Å": 3.82, "neighbours": 1, "spins": "opposed", "J_meV": -39.9}, {"pair": "Co4–Co3", "distance_Å": 3.84, "neighbours": 1, "spins": "opposed", "J_meV": -34.9}, {"pair": "Co4–Co3", "distance_Å": 3.89, "neighbours": 1, "spins": "opposed", "J_meV": -48.1}, {"pair": "Co1–Co3", "distance_Å": 3.89, "neighbours": 4, "spins": "parallel", "J_meV": 21.4}, {"pair": "Co1–Co3", "distance_Å": 4.01, "neighbours": 2, "spins": "parallel", "J_meV": 13.1}, {"pair": "Co2–Co4", "distance_Å": 3.93, "neighbours": 2, "spins": "opposed", "J_meV": -33.5}, {"pair": "Co2–Co4", "distance_Å": 3.93, "neighbours": 2, "spins": "opposed", "J_meV": 17.3}, {"pair": "Co2–Co4", "distance_Å": 4.01, "neighbours": 2, "spins": "opposed", "J_meV": 13.4}]}, "structure": {"cell": {"a": 5.485, "b": 5.559, "c": 13.53, "alpha": 89.11, "beta": 89.93, "gamma": 60.63}, "sites": [["Ba", "2i", -0.0024, 0.0059, 0.2485], ["La", "2i", 0.3382, 0.3236, 0.5811], ["La", "2i", 0.3356, 0.3325, 0.0788], ["Co", "1a", 0, 0, 0], ["Co", "1b", 0, 0, 0.5], ["Co", "2i", 0.3355, 0.3285, 0.831], ["Co", "2i", 0.3346, 0.334, 0.3278], ["O", "2i", -0.0113, 0.4926, 0.264], ["O", "2i", 0.1198, 0.2163, 0.9151], ["O", "2i", 0.1145, 0.6958, 0.4251], ["O", "2i", 0.195, 0.6685, 0.9278], ["O", "2i", 0.2257, 0.1203, 0.431], ["O", "2i", 0.3374, 0.8864, 0.0697], ["O", "2i", 0.363, 0.7526, 0.5859], ["O", "2i", 0.492, 0.9996, 0.7501], ["O", "2i", 0.4758, 0.5176, 0.2327]], "relaxed_in": "r²SCAN+U (U = 2.3 eV on Co)", "starting_structure": "a calculated one from the Alexandria database"}, "ground_state": {"method": "r²SCAN+U", "program": "dft", "energy_above_hull_meV_per_atom": 37, "magnetic_order": "ferrimagnetic", "kind_of_order_is_decided_in_this_method": false}, "notes_on_the_results": {"notes": ["In this calculation it is an insulator, with a gap of 0.27 eV. That is judged on a k-mesh, between whose points so narrow a gap may close. The moments on O9 (0.16 μB), O3 (0.10 μB) and O1 (0.12 μB) count as induced, and not as spins.", "All of one atom's couplings add up to: Co2 −13.3, Co1 +132, Co4 +144, Co3 +161 meV. In such a sum each counts as positive where it favours this order. The model fades them out between 7 and 14 Å, and each sum is of the faded ones, though the chief couplings are given whole. In the model, parallel spins lie 89 meV per spin above this order, with the structure held.", "Cooled in UppASD, the model ends in a spiral or canted state, 8.1 meV per spin below this order. That gain is 11.8% of the cooled state's energy. In that state the Co2–Co4 pairs at 3.93 Å that are opposed in this order have a mean cosine of 0.00, and the Co2–Co4 pairs at 4.01 Å that are opposed in this order have a mean cosine of +0.44.", "In a classical Monte Carlo (UppASD) the cooled state orders at 304 K, against 586 K in mean field. Since that state isn't the collinear order that was calculated, neither of its temperatures is given as a value. Couplings from small turns may not hold so far from the calculated order, so they suggest only that turning some spins would lower it. In a ferrimagnet the Curie–Weiss temperature describes only the susceptibility far above the transition, and says little about the transition itself.", "With the same couplings, quantum spins that all had one S would have mean-field and Curie–Weiss temperatures (S + 1)/S times as large as these classical ones. But the model's moments differ in size, and if the real spins do too, no such factor holds."]}, "run_times": {"this_property": ["r²SCAN single point (30 atoms, 50 k-points, spin-polarised, light settings): 45 s on 16 vCPUs (Intel Xeon).", "r²SCAN single point with exchange couplings (30 atoms, 96 k-points, spin-polarised): 73 min on 16 vCPUs (Intel Xeon).", "UppASD, classical Heisenberg Monte Carlo temperature scan with the model's ground state (6 spins and 550 couplings per cell, supercells of some thousands of spins): 69 s on 16 vCPUs (AMD EPYC).", "Together these used 20 vCPU-hours."]}}